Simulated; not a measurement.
{"formula": "CaWO4", "space_group": "I4_1/a", "property": "an error bar on a formation energy", "method": {"name": "BEEF-vdW's ensemble, starting from the crystal as relaxed in r²SCAN", "program": "VASP 6.6.1", "settings": {"compare": "elements"}, "run_in": "BEEF-vdW", "as_run": ["Energies in BEEF-vdW, by VASP. Each spread is one standard deviation over its ensemble of functionals, with the structures and densities held.", "The crystal was relaxed again in BEEF-vdW, without spin, as its ground state had no moments, and its volume grew by 6.0%."], "by_quantity": ["formation energy: BEEF-vdW, with its ensemble's spread"], "in_general": "The crystal, its elements and competing phases are relaxed in BEEF-vdW, a trained functional with an ensemble of variants (Wellendorff et al., 2012). Of our 124 nonmagnetic compounds, 65% had a measured enthalpy within one spread. BEEF-vdW's formation enthalpies were 0.18 eV per atom too shallow for insulators, 0.12 for carbides, nitrides and borides, and about right for intermetallics. The spread misses errors that all variants share, as in NiO. VASP gives the energies, their parts, forces and stresses, and ASE makes the ensemble's members from the parts. Our own scripts step the structures to their minima, take differences between phases, and work out the members' spread and shares."}, "notes": ["Energies in BEEF-vdW, by VASP. Each spread is one standard deviation over its ensemble of functionals, with the structures and densities held.", "It wasn't set against any competing phase."], "structure": {"origin_choice": 2, "cell": {"a": 5.241, "c": 11.345}, "sites": [["Ca", "4a", 0, 0.25, 0.125], ["W", "4b", 0, 0.25, 0.625], ["O", "16f", 0.1539, 0.0086, 0.7109]], "relaxed_in": "r²SCAN", "starting_structure": "a measured one from the Crystallography Open Database"}, "values": {"formation_energy_in_BEEF-vdW_in_eV_per_atom": -2.712, "spread_of_the_formation_energy_over_BEEF-vdW's_ensemble_in_eV_per_atom": 0.269}, "notes_on_the_results": {"notes": ["The crystal was relaxed again in BEEF-vdW, without spin, as its ground state had no moments, and its volume grew by 6.0%.", "Formation energy: −2.712 eV per atom, with a spread of 0.269, from fcc Ca (space group Fm-3m), bcc W (space group Im-3m) and O₂ molecules."], "on_the_method": {"uncertainty_of_the_calculation": {"formation energy": "0.27 eV per atom"}}}, "run_times": {"this_calculation": ["VASP, BEEF-vdW single point, 2 runs (12 atoms): 41 s (32 k-points, light settings) and 95 s (128 k-points) on 16 vCPUs (AMD EPYC).", "The learned potential PET-OMat, finite-difference Hessian to precondition DFT's relaxation (12 atoms): 9 s on 4 vCPUs (AMD EPYC).", "VASP, BEEF-vdW relaxation (12 atoms, 32 k-points, 4 steps): 2.4 min on 16 vCPUs (AMD EPYC).", "VASP, BEEF-vdW single point with its error ensemble, 4 runs: from 15 s (1 atom, 14×14×14 k-mesh) to 4.4 min (2 atoms, 1 k-point, spin-polarised) on 16 vCPUs (AMD EPYC), summing to 6.6 min.", "Together these used 3.0 vCPU-hours."]}}